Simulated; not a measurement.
{"formula": "Sr2ZnAs2", "space_group": "Cmc2_1", "property": "lattice thermal conductivity", "of": {"temperature_K": 600}, "method": {"name": "the phonons' Boltzmann equation with three-phonon, four-phonon and isotope scattering, and wave-like tunnelling between branches, on forces from r²SCAN+rVV10", "program": "The DFT code, phono3py 4.13 and FourPhonon 1.3, with our own scripts for the force constants", "known_error": "In our test of r²SCAN near 300 K on 7 crystals with such strongly damped phonons, it was typically a factor of 1.4 from the measured value, and mostly too low."}, "notes": ["The crystal is taken as perfectly ordered, and any mixing of its elements on one kind of site, as in a solid solution, would usually lower the conductivity, and greatly if their masses differ widely.", "The conductivity is a mean over directions, for the perfect lattice as it is at 0 K, whether or not that survives to this temperature.", "The force constants were fitted to the forces in 142 randomly displaced supercells, with Born charges found by perturbation theory with r²SCAN.", "The strongest bonds set the cubic forces' share, which says little of a loosely held atom.", "The carriers' medians are weighted by the heat that each mode carries, and that of the free path needn't be the product of the other two. These medians follow whichever modes still carry the heat, so more scattering can raise them.", "The carriers' speed along a direction is only its part that way, and the figures that name no direction are of the mean.", "Branches are counted from the lowest at each wavevector.", "The phonons' mesh has 810 wavevectors, and a listed mode's share of the heat is that of all its equivalent wavevectors together. The modes nearest Γ also stand for the longer waves that the mesh misses, so their shares, and those of the lowest frequencies, depend on the mesh. The four-phonon rates are sampled at random, so the lifetime and share of a mode that is scattered mostly that way can be far off.", "Tunnelling between branches is in the conductivity, and is left out of the shares of the heat and of the medians.", "An element's sites are numbered in the order in which the structure lists them.", "Wavevectors q are in the reciprocal axes of the conventional cell. After ≡ comes the shortest equivalent one."], "caution": "Some of these results are doubtful; see the notes after them.", "values": {"conductivity_W_per_m_K": 0.85, "conductivity_by_axis_W_per_m_K": {"a": 1.2, "b": 0.56, "c": 0.84}, "isotopically_pure_conductivity_W_per_m_K": 0.85, "conductivity_in_100_nm_grains_W_per_m_K": 0.76, "conductivity_by_axis_within_one_100_nm_grain_W_per_m_K": {"a": 1.0, "b": 0.51, "c": 0.74}, "frequency_below_which_heat_is_carried_in_100_nm_grains_cm-1": {"50%": 44, "90%": 137}, "percent_of_heat_by_the_lowest_three_branches_in_100_nm_grains": 70, "lattice_thermal_diffusivity_mm2_per_s": 0.56, "isochoric_heat_capacity_MJ_per_m3_K": 1.53, "heat_carriers": {"median_free_path_nm": 8.8, "median_speed_km_per_s": 2.2, "median_lifetime_ps": 3.5, "percent_of_heat_capacity_that_carries_half_the_heat": 0.83}, "heat_carriers_along_the_best_direction": {"median_speed_km_per_s": 1.9, "median_lifetime_ps": 3.4, "percent_of_heat_capacity_that_carries_half_the_heat": 0.55}, "heat_carriers_along_the_worst_direction": {"median_speed_km_per_s": 1.8, "median_lifetime_ps": 3.5, "percent_of_heat_capacity_that_carries_half_the_heat": 0.24}, "frequency_below_which_heat_is_carried_cm-1": {"50%": 42, "90%": 126}, "percent_of_heat_by_frequency_cm-1": {"0 to 20": 16, "20 to 40": 30, "40 to 60": 25, "60 to 80": 6, "80 to 100": 5, "100 to 120": 6, "120 to 140": 3, "140 to 160": 3, "160 to 180": 3, "over 180": 3}, "percent_of_heat_by_branch": {"1": 23, "2": 27, "3": 25, "4": 1, "5": 2, "6": 2, "7 to 30": 21}, "modes_that_carry_the_most_heat": [{"branch": 3, "at": "q = (1/15, 0, 1/9)", "equivalent_wavevectors": 4, "frequency_cm-1": 32, "speed_km_per_s": 4.4, "lifetime_ps": 10, "percent_of_heat": 3.5}, {"branch": 3, "at": "q = (1/15, 0, 0)", "equivalent_wavevectors": 2, "frequency_cm-1": 24, "speed_km_per_s": 4.6, "lifetime_ps": 12, "percent_of_heat": 2.6}, {"branch": 3, "at": "q = (0, 0, 1/9)", "equivalent_wavevectors": 2, "frequency_cm-1": 18, "speed_km_per_s": 3.6, "lifetime_ps": 20, "percent_of_heat": 2.5}, {"branch": 3, "at": "q = (1/15, 1/3, 1/9)", "equivalent_wavevectors": 8, "frequency_cm-1": 42, "speed_km_per_s": 4.1, "lifetime_ps": 3.6, "percent_of_heat": 2.3}, {"branch": 2, "at": "q = (0, 0, 1/9)", "equivalent_wavevectors": 2, "frequency_cm-1": 14, "speed_km_per_s": 2.8, "lifetime_ps": 31, "percent_of_heat": 2.3}, {"branch": 1, "at": "q = (1/15, 0, 0)", "equivalent_wavevectors": 2, "frequency_cm-1": 14, "speed_km_per_s": 2.7, "lifetime_ps": 28, "percent_of_heat": 2.2}, {"branch": 1, "at": "q = (1/15, 0, 1/9)", "equivalent_wavevectors": 4, "frequency_cm-1": 16, "speed_km_per_s": 2.2, "lifetime_ps": 20, "percent_of_heat": 1.7}, {"branch": 2, "at": "q = (1/15, 1/3, 0)", "equivalent_wavevectors": 4, "frequency_cm-1": 21, "speed_km_per_s": 2.4, "lifetime_ps": 13, "percent_of_heat": 1.7}], "heat_capacity_weighted_anharmonic_linewidth_percent_of_frequency": 7.0, "cubic_forces_at_classical_thermal_displacements_percent_of_harmonic": 25, "four_phonon_percent_of_heat_carrying_phonons_scattering": 16, "tunnelling_percent_of_conductivity": 28}, "structure": {"cell": {"a": 4.323, "b": 16.443, "c": 7.539}, "sites": [["Sr", "4a", 0, 0.0326, 0], ["Sr", "4a", 0, 0.2065, 0.3288], ["Zn", "4a", 0, 0.4075, 0.1462], ["As", "4a", 0, 0.1659, 0.7259], ["As", "4a", 0, 0.4372, 0.7949]], "relaxed_in": "r²SCAN+rVV10", "starting_structure": "a calculated one from the Open Quantum Materials Database"}, "ground_state": {"method": "r²SCAN+rVV10", "program": "dft", "energy_above_hull_meV_per_atom": 5, "magnetic_order": "none"}, "notes_on_the_results": {"notes": ["The conductivity would be 16% higher without four-phonon scattering, and unchanged in the relaxation-time approximation.", "Our own correction for the longest sound waves, which phono3py's mesh samples poorly, gives 9% of the conductivity.", "The grains' walls are taken to scatter every phonon. The conductivity in grains includes 0.24 W/(m K) of tunnelling, which was calculated again with the walls' scattering added to the modes' widths. The values by axis within one grain include tunnelling.", "Tunnelling isn't calculated again for the mean values without four-phonon scattering and with one isotope of each element, but is held at 0.24 W/(m K).", "By the fitted force constants, the lowest optical mode at Γ is 72 cm⁻¹, with 82% of its kinetic energy on Zn and 11% on Sr (10% on Sr2); and the lowest mode of the waves that double the cell, at the zone-boundary point q = (1, 0, 0) ≡ (0, 1, 0), is 36 cm⁻¹, moving the atoms mostly along c, with 38% of its kinetic energy on As (26% on As2 and 12% on As1), 35% on Sr (28% on Sr1) and 27% on Zn. Under 40 cm⁻¹ the fit can be off by tens of cm⁻¹, and can hide a weak instability. A mode can be low because its atoms are heavy, so these shares needn't show which atom is held most loosely.", "At 600 K its phonons are strongly damped. Heat then also shifts their frequencies, which is left out, and can change the value by a third or more.", "A separate calculation of its harmonic spectrum, by frozen waves, found no imaginary mode at its own wavevectors.", "The remaining notes are on the crystal's structure and ground state.", "The crystal lies 5 meV per atom above another structure of this formula, one built by analogy with a form of Ba₂ZnAs₂, in space group Ibam.", "At its size, the gap in r²SCAN+rVV10 is typically 20 to 40% too narrow, by our tests, and can be under half the real one."]}, "run_times": {"this_property": ["Drawing of randomly displaced supercells: 2 s on 4 vCPUs (AMD EPYC).", "r²SCAN+rVV10 single point, 146 runs: from 7 s (40 atoms, 4 k-points) to 34 s (50 atoms, 18 k-points) on 16 vCPUs (AMD EPYC), summing to 31 min.", "r²SCAN DFPT permittivity and Born charges with their ground state (10 atoms, 80 k-points, 270-point k-mesh for the density and further k-points of its own for the field's response): 2.1 min on 16 vCPUs (AMD EPYC).", "phono3py and FourPhonon, phonon Boltzmann transport with three-phonon scattering and randomly sampled four-phonon processes, after a fit of force constants to given forces (10 atoms, 810 three-phonon q-points): 3.5 min on 16 vCPUs (AMD EPYC).", "Together these used 9.7 vCPU-hours."]}}